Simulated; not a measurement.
{"material": "amorphous SiO₂/largely crystalline HfO₂ with an oxide layer of 75% Nb and 25% Ge", "family": "dipole layers between amorphous silica and largely crystalline hafnia", "design": {"dopant": "Ge", "codopant": "Nb", "share": 75}, "added_cations_1e14_per_cm2": {"Ge": 1.81, "Nb": 5.44}, "method": "Learned potentials made this structure. NEP89 quenched the two films, and PET-MAD relaxed them, and then, with every mass set to 25 u, melted the middle of the stack at 5000 K, held it at 3200 K for 4.5 ps, cooled it to 1400 K in 9 ps and then to 100 K, and relaxed it. r²SCAN at 500 eV (PAW, Γ point, dipole correction) then relaxed it for up to 12 steps, towards 0.12 eV/Å. Atoms tagged 0 stayed where the potentials put them, and those tagged 2 moved as one body. The undoped stacks' and crystalline oxides' values were calculated beforehand in the DFT code, with the same PAW files. A threshold shift is the vacuum step of a blank, which is the same stack with a layer of HfO₂, less this stack's.", "check_against_measurements": "This method missed its check: for six elements, differences between mean shifts were 0.32 V off, where 0.25 was allowed and predicting no change gives 0.44. That supports a large change's direction, and not its size. The other quantities are unchecked. No measured shift was compared for Ge. No measured shift was compared for Nb.", "limits": "There is no silicon channel, gate metal or fixed charge, and the layer was put at the interface by hand. The potentials have no explicit long-range electrostatics. PET-MAD's energies favour large dipoles more than r²SCAN's do, so it probably exaggerates differences between layers. The slab's free faces can set its gap. The melt's height is fixed by an assumed volume for each oxide, which the added thickness mostly repeats.", "note": "This is one small glass. Its step scatters from glass to glass by 0.6 to 1.2 V, depending on the layer, so only the mean of many is a prediction. A state's shares are as the DFT code divides it among the atoms, and another division would give other shares.", "zero_of_the_shifts": "The blank only adds HfO₂ to HfO₂, which should shift nothing, yet its vacuum step lies 0.26 ± 0.05 V from that of the stack with no layer, for an unknown cause. So the zero of these shifts is unsure by about that much, and those from the blank were mostly more negative than the measured ones. This layer's mean shift is negative from the blank and positive from the stack with no layer, so the calculation doesn't show which way it moves a threshold.", "threshold_shift_of_all_cells_V": {"mean": -0.16, "standard_error": 0.061, "cells": 126, "mean_from_the_stack_with_no_layer": 0.1}, "r2SCAN": {"vacuum_step_hafnia_less_silica_eV": -0.705, "slab_gap_eV": 2.998, "highest_filled_state_shares": {"O": 0.95, "Si": 0.0, "Hf": 0.05, "Nb": 0.0, "Ge": 0.0}, "lowest_empty_state_shares": {"O": 0.34, "Si": 0.01, "Hf": 0.01, "Nb": 0.64, "Ge": 0.0}, "threshold_shift_V": -0.884, "largest_force_left_eV_per_angstrom": 0.107, "dopants": {"Ge": {"effective_coordination_number": 3.97, "oxygen_bond_angstrom": 1.744, "share_of_its_oxygens_on_Si": 0.25, "share_of_its_oxygens_on_Hf": 0.38}, "Nb": {"effective_coordination_number": 4.41, "oxygen_bond_angstrom": 1.901, "share_of_its_oxygens_on_Si": 0.23, "share_of_its_oxygens_on_Hf": 0.58}}, "Si_O_Si_bridges": 44, "oxygens_on_one_Si": 9, "O_O_bonds": 0}, "structure_from_the_learned_potentials": {"cell_angstrom": [10.5, 10.5, 30.0], "elements": "O Si O O Si O O O O O O O Si Si O O Si Si O O Si O O O O O O Si Si O Si Si O Si Si Si O Si O O O Si Si O O O O O Si Si O O Si Si O O O O O O Si O O O O Si O O O O Si O O O O Hf O O Hf O O O O O O O Hf O O O O O O Hf O O O O Hf O O O Hf Hf O O Hf Hf O O O O O O O O Hf O Hf O Hf Hf O Hf O Hf O Hf O Hf Hf O Hf O O Hf O Hf Hf O O Hf O Hf O O Nb Nb O O O O O O O O O Nb O O O Nb Ge O O Nb Nb O O Ge O", "tags": "111010100010011100000100100111111011000101011111000100100001010010110010122222112211112221212122112212111122211111121222122221212111212122211211111111111111111111111111111", "positions_angstrom": [[2.341, 4.775, 10.409], [1.693, 7.174, 11.708], [0.784, 0.424, 11.025], [10.174, 3.996, 5.459], [5.683, 3.999, 11.648], [6.128, 1.006, 5.937], [5.737, 1.497, 10.498], [4.032, 7.667, 8.56], [0.287, 7.834, 7.775], [8.171, 8.088, 8.124], [4.208, 9.483, 13.569], [9.475, 1.37, 5.85], [5.433, 10.312, 6.831], [3.373, 3.77, 9.686], [9.843, 8.811, 10.13], [9.326, 9.71, 12.607], [9.619, 8.668, 8.524], [2.504, 10.096, 7.093], [2.319, 4.42, 5.837], [2.261, 8.677, 6.29], [0.765, 8.012, 6.23], [7.044, 6.927, 10.248], [1.303, 0.606, 6.72], [10.314, 9.224, 5.62], [0.79, 8.173, 17.173], [5.412, 8.695, 6.513], [7.575, 3.194, 5.761], [0.936, 4.435, 11.122], [4.212, 8.453, 12.271], [4.831, 4.103, 10.287], [6.73, 6.84, 11.82], [7.306, 1.662, 11.481], [10.232, 4.247, 10.072], [4.936, 7.294, 7.256], [4.522, 8.875, 15.142], [1.838, 1.675, 11.256], [6.409, 2.52, 8.063], [6.594, 1.3, 9.124], [6.242, 6.45, 7.703], [2.695, 2.277, 9.966], [8.523, 5.543, 8.683], [10.45, 9.586, 11.42], [10.264, 0.127, 6.504], [8.001, 1.167, 10.013], [1.069, 2.993, 11.88], [1.034, 2.633, 18.435], [5.748, 8.042, 12.192], [5.848, 9.518, 15.726], [9.132, 2.937, 6.167], [0.816, 5.0, 6.091], [6.099, 10.469, 8.314], [1.954, 7.583, 10.15], [6.217, 2.586, 6.438], [9.75, 4.507, 8.556], [0.809, 5.828, 11.989], [9.269, 3.171, 7.771], [0.504, 5.069, 7.689], [4.152, 6.164, 6.38], [0.719, 6.55, 5.527], [3.855, 9.175, 10.856], [3.755, 4.588, 6.61], [3.133, 7.244, 12.47], [2.544, 9.824, 8.685], [3.454, 4.271, 8.174], [0.789, 8.421, 12.287], [7.463, 6.754, 8.696], [5.986, 5.48, 12.233], [7.128, 3.318, 11.552], [3.888, 0.28, 6.69], [4.923, 3.544, 6.112], [3.106, 8.562, 9.536], [9.679, 10.195, 7.967], [4.206, 0.58, 20.795], [2.774, 2.406, 22.521], [0.048, 2.398, 22.716], [4.178, 7.647, 23.011], [2.806, 0.649, 24.472], [8.058, 0.65, 24.472], [7.943, 6.087, 20.459], [1.109, 5.823, 18.708], [0.042, 5.894, 22.72], [8.052, 4.149, 24.487], [9.29, 7.568, 20.896], [8.831, 0.532, 17.12], [9.413, 4.133, 13.826], [7.135, 0.403, 19.7], [9.425, 4.145, 23.012], [2.802, 4.146, 24.482], [0.367, 0.643, 24.531], [10.206, 6.847, 14.7], [2.765, 5.892, 22.524], [8.345, 8.665, 18.367], [8.015, 5.892, 22.526], [8.102, 2.239, 20.318], [8.025, 2.408, 22.526], [0.049, 9.393, 22.712], [3.896, 2.29, 18.779], [1.305, 7.525, 20.476], [1.516, 2.397, 24.104], [8.055, 7.645, 24.477], [2.791, 9.546, 18.74], [5.613, 7.652, 24.541], [5.228, 7.495, 19.365], [4.972, 4.138, 19.132], [1.222, 4.124, 20.568], [8.972, 4.159, 20.746], [4.178, 4.149, 23.011], [6.767, 2.4, 24.108], [5.294, 9.397, 22.719], [6.155, 2.61, 19.93], [9.213, 0.72, 20.965], [1.452, 0.862, 20.781], [6.155, 5.55, 19.889], [3.79, 4.083, 20.848], [9.027, 2.636, 18.568], [0.363, 7.646, 24.536], [7.173, 9.834, 17.194], [5.618, 0.649, 24.534], [9.43, 7.643, 23.008], [5.611, 4.149, 24.54], [2.453, 5.876, 20.355], [4.184, 0.65, 23.007], [2.803, 7.645, 24.479], [6.762, 5.898, 24.111], [5.299, 2.401, 22.718], [10.362, 4.257, 19.003], [5.291, 5.9, 22.725], [1.892, 9.48, 20.526], [2.772, 9.396, 22.523], [10.428, 7.528, 18.847], [8.477, 9.405, 20.3], [10.113, 1.919, 15.168], [1.515, 9.393, 24.104], [7.605, 5.771, 15.502], [8.024, 9.396, 22.524], [2.352, 2.467, 20.259], [0.361, 4.144, 24.538], [9.435, 0.645, 23.006], [6.765, 9.397, 24.106], [1.139, 0.455, 16.907], [5.719, 6.935, 17.436], [1.511, 5.893, 24.108], [3.883, 7.597, 20.846], [5.798, 2.666, 15.99], [4.764, 3.132, 12.687], [5.949, 4.181, 17.353], [9.393, 5.24, 15.294], [5.242, 0.829, 19.267], [9.045, 5.938, 18.778], [6.066, 1.205, 17.369], [4.503, 1.527, 14.877], [8.333, 8.926, 15.216], [2.898, 1.082, 12.317], [6.848, 7.9, 20.45], [7.439, 2.612, 14.978], [3.168, 9.165, 15.952], [10.076, 4.296, 16.699], [10.243, 1.685, 17.084], [3.818, 5.837, 18.875], [5.477, 9.467, 18.579], [10.498, 9.442, 19.63], [9.136, 8.238, 13.822], [1.972, 9.43, 17.196], [4.906, 4.409, 15.18], [4.812, 7.266, 14.914], [4.633, 1.304, 13.08], [5.732, 5.894, 15.909], [8.745, 1.696, 12.453], [6.416, 0.852, 12.715], [8.887, 2.41, 14.0], [8.041, 7.106, 12.774]]}, "structure_after_r2SCAN": {"cell_angstrom": [10.5, 10.5, 30.0], "elements": "O Si O O Si O O O O O O O Si Si O O Si Si O O Si O O O O O O Si Si O Si Si O Si Si Si O Si O O O Si Si O O O O O Si Si O O Si Si O O O O O O Si O O O O Si O O O O Si O O O O Hf O O Hf O O O O O O O Hf O O O O O O Hf O O O O Hf O O O Hf Hf O O Hf Hf O O O O O O O O Hf O Hf O Hf Hf O Hf O Hf O Hf O Hf Hf O Hf O O Hf O Hf Hf O O Hf O Hf O O Nb Nb O O O O O O O O O Nb O O O Nb Ge O O Nb Nb O O Ge O", "tags": "111010100010011100000100100111111011000101011111000100100001010010110010122222112211112221212122112212111122211111121222122221212111212122211211111111111111111111111111111", "positions_angstrom": [[2.354, 4.832, 10.416], [1.672, 7.242, 11.702], [0.806, 0.487, 10.947], [10.174, 3.996, 5.459], [5.715, 4.07, 11.619], [6.128, 1.006, 5.937], [5.729, 1.526, 10.48], [4.032, 7.667, 8.56], [0.287, 7.834, 7.775], [8.171, 8.088, 8.124], [4.218, 9.592, 13.458], [9.475, 1.37, 5.85], [5.433, 10.312, 6.831], [3.386, 3.828, 9.696], [9.862, 8.821, 10.117], [9.316, 9.85, 12.507], [9.619, 8.668, 8.524], [2.504, 10.096, 7.093], [2.319, 4.42, 5.837], [2.261, 8.677, 6.29], [0.765, 8.012, 6.23], [7.039, 6.947, 10.232], [1.303, 0.606, 6.72], [10.314, 9.224, 5.62], [0.732, 8.369, 16.965], [5.412, 8.695, 6.513], [7.575, 3.194, 5.761], [0.946, 4.489, 11.122], [4.208, 8.494, 12.231], [4.846, 4.204, 10.27], [6.754, 6.899, 11.809], [7.347, 1.729, 11.441], [10.252, 4.271, 10.065], [4.936, 7.294, 7.256], [4.512, 9.003, 15.035], [1.851, 1.734, 11.224], [6.409, 2.52, 8.063], [6.594, 1.3, 9.124], [6.242, 6.45, 7.703], [2.708, 2.338, 9.942], [8.523, 5.543, 8.683], [10.462, 9.668, 11.364], [10.264, 0.127, 6.504], [8.003, 1.183, 9.981], [1.096, 3.047, 11.875], [1.03, 2.835, 18.236], [5.735, 8.074, 12.147], [5.828, 9.68, 15.583], [9.132, 2.937, 6.167], [0.816, 5.0, 6.091], [6.099, 10.469, 8.314], [1.937, 7.603, 10.136], [6.217, 2.586, 6.438], [9.75, 4.507, 8.556], [0.798, 5.892, 11.968], [9.269, 3.171, 7.771], [0.504, 5.069, 7.689], [4.152, 6.164, 6.38], [0.719, 6.55, 5.527], [3.858, 9.196, 10.813], [3.755, 4.588, 6.61], [3.109, 7.311, 12.463], [2.544, 9.824, 8.685], [3.454, 4.271, 8.174], [0.784, 8.513, 12.263], [7.463, 6.754, 8.696], [6.049, 5.526, 12.248], [7.148, 3.383, 11.444], [3.888, 0.28, 6.69], [4.923, 3.544, 6.112], [3.099, 8.562, 9.523], [9.679, 10.195, 7.967], [4.172, 0.823, 20.554], [2.714, 2.606, 22.287], [-0.012, 2.598, 22.482], [4.118, 7.848, 22.778], [2.746, 0.849, 24.238], [7.998, 0.85, 24.239], [7.888, 6.284, 20.232], [1.065, 6.013, 18.481], [-0.018, 6.094, 22.486], [7.992, 4.349, 24.253], [9.236, 7.764, 20.662], [8.815, 0.743, 16.888], [9.416, 4.322, 13.637], [7.138, 0.606, 19.383], [9.365, 4.345, 22.778], [2.742, 4.346, 24.248], [0.307, 0.843, 24.297], [10.215, 7.018, 14.602], [2.706, 6.092, 22.29], [8.335, 8.844, 18.149], [7.955, 6.092, 22.292], [8.062, 2.438, 20.097], [7.965, 2.608, 22.292], [-0.011, 9.593, 22.479], [3.865, 2.506, 18.521], [1.24, 7.706, 20.261], [1.456, 2.597, 23.87], [7.995, 7.846, 24.243], [2.741, 9.692, 18.553], [5.554, 7.852, 24.307], [5.178, 7.723, 19.146], [4.933, 4.358, 18.915], [1.185, 4.319, 20.363], [8.923, 4.356, 20.523], [4.118, 4.349, 22.777], [6.707, 2.6, 23.874], [5.235, 9.597, 22.486], [6.122, 2.811, 19.698], [9.158, 0.92, 20.74], [1.412, 1.065, 20.554], [6.088, 5.763, 19.7], [3.75, 4.285, 20.61], [9.027, 2.809, 18.373], [0.304, 7.846, 24.302], [7.171, 10.038, 17.022], [5.558, 0.849, 24.3], [9.37, 7.844, 22.775], [5.551, 4.349, 24.306], [2.409, 6.078, 20.118], [4.124, 0.851, 22.774], [2.743, 7.845, 24.245], [6.702, 6.098, 23.878], [5.239, 2.601, 22.485], [10.329, 4.45, 18.808], [5.231, 6.1, 22.491], [1.811, 9.671, 20.325], [2.712, 9.596, 22.289], [10.365, 7.711, 18.634], [8.433, 9.61, 20.08], [10.156, 2.114, 14.989], [1.455, 9.593, 23.87], [7.581, 5.945, 15.308], [7.964, 9.596, 22.29], [2.323, 2.656, 20.03], [0.301, 4.344, 24.304], [9.375, 0.845, 22.772], [6.705, 9.597, 23.872], [1.132, 0.634, 16.707], [5.741, 7.135, 17.256], [1.451, 6.093, 23.874], [3.825, 7.783, 20.62], [5.783, 2.865, 15.779], [4.812, 3.176, 12.633], [5.958, 4.386, 17.156], [9.373, 5.416, 15.121], [5.208, 1.057, 19.02], [8.996, 6.117, 18.557], [6.034, 1.422, 17.148], [4.5, 1.619, 14.765], [8.314, 9.093, 15.127], [2.916, 1.135, 12.263], [6.81, 8.11, 20.202], [7.449, 2.819, 14.803], [3.131, 9.295, 15.788], [10.028, 4.456, 16.513], [10.245, 1.879, 16.898], [3.769, 6.033, 18.622], [5.424, 9.688, 18.374], [10.45, 9.638, 19.411], [9.143, 8.407, 13.75], [1.93, 9.601, 17.01], [4.853, 4.573, 15.019], [4.781, 7.405, 14.783], [4.672, 1.332, 12.99], [5.722, 6.037, 15.769], [8.808, 1.825, 12.344], [6.496, 0.924, 12.68], [8.916, 2.604, 13.857], [8.075, 7.234, 12.708]]}, "run_times": ["melt and quench of 2 cells with the learned potential PET-MAD, 64 runs (171 atoms): 3,231 to 6,951 s each on 4 vCPUs (AMD EPYC).", "r²SCAN relaxation, 127 runs (171 atoms): 97 to 907 s each on 16 vCPUs (AMD EPYC, Intel Xeon).", "HSE06 single point, 4 runs (171 atoms): 388 to 1,281 s each on 16 vCPUs (AMD EPYC, Intel Xeon)."]}